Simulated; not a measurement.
{"formula": "Mg3FeO4", "space_group": "P2_1/m", "property": "electronic permittivity and Born charges", "method": {"name": "HSE06 perturbation theory, with the ions held, on the structure from r²SCAN+U (U = 2.5 eV on Fe), in its magnetic order and averaged over that order's domains", "program": "dft", "known_error": "In our tests of HSE06 on 15 magnetic insulators, beside four in which it gave no value or didn't finish, the electronic permittivity was typically 6% from the measured one, and no crystal's mean error was much over 10%, except in two compounds of Eu, whose values were 20 and 51% too high."}, "notes": ["The indices and the reflectance, at normal incidence, hold well below the gap and above the vibrations, and the polarisability is by Clausius and Mossotti's relation. A single permittivity is a mean over directions, and the single index and the reflectance follow from the mean electronic permittivity. The principal indices are listed lowest first, and the birefringence is their spread.", "Tensors have x along a and y in the plane of a and b, and a Born tensor is that of the atom at its site's listed position, with a row for each direction of the field. An element's sites are numbered in the structure's order.", "The structure's stability wasn't tested in HSE06.", "The remaining notes are on the crystal's structure and ground state.", "The crystal's structure is within 0.1 Å of space group C2/m.", "In our tests on oxides, the gap in r²SCAN with a U missed measured ones by 0.5 eV on average, and was about as often too wide as too narrow.", "r²SCAN+U can choose the wrong magnetic order, or give one to a crystal that really has none.", "With a U, an order of the d orbitals can distort a crystal far more than it really does."], "caution": "The crystal's structure or ground state is in some doubt; see the notes after the results.", "structure": {"cell": {"a": 5.155, "b": 3.009, "c": 10.059, "beta": 101.44}, "sites": [["Mg", "2e", 0.0096, 0.25, 0.2461], ["Mg", "2e", 0.2498, 0.25, 0.0001], ["Mg", "2e", 0.4898, 0.25, 0.7544], ["Fe", "2e", 0.7477, 0.25, 0.5002], ["O", "2e", 0.1073, 0.25, 0.6338], ["O", "2e", 0.3923, 0.25, 0.3652], ["O", "2e", 0.6304, 0.25, 0.1228], ["O", "2e", 0.8697, 0.25, 0.8771]], "relaxed_in": "r²SCAN+U (U = 2.5 eV on Fe)", "starting_structure": "a calculated one from the Materials Project"}, "values": {"electronic_permittivity": 3.37, "refractive_index": 1.84, "principal_refractive_indices": [1.813, 1.843, 1.849], "birefringence": 0.035, "reflectance_below_the_gap": 0.087, "electronic_polarisability_Å3_per_formula_unit": 8.05, "electronic_permittivity_tensor": [[3.42, 0, 0.01], [0, 3.4, 0], [0.01, 0, 3.29]], "born_charges_e": [{"site": "Mg1", "mean": 2.07, "tensor": [[2.0, 0, 0.01], [0, 2.02, 0], [0.01, 0, 2.19]]}, {"site": "Mg2", "mean": 2.07, "tensor": [[1.99, 0, 0.01], [0, 2.0, 0], [0, 0, 2.2]]}, {"site": "Mg3", "mean": 2.08, "tensor": [[2.02, 0, 0], [0, 2.02, 0], [0, 0, 2.19]]}, {"site": "Fe", "mean": 2.1, "tensor": [[2.45, 0, 0.17], [0, 2.08, 0], [0.14, 0, 1.76]]}, {"site": "O1", "mean": -2.09, "tensor": [[-2.24, 0, -0.09], [0, -2.07, 0], [-0.07, 0, -1.96]]}, {"site": "O2", "mean": -2.08, "tensor": [[-2.22, 0, -0.08], [0, -2.04, 0], [-0.08, 0, -2.0]]}, {"site": "O3", "mean": -2.07, "tensor": [[-2.0, 0, -0.01], [0, -2.01, 0], [0, 0, -2.2]]}, {"site": "O4", "mean": -2.07, "tensor": [[-2.0, 0, -0.01], [0, -2.01, 0], [0, 0, -2.2]]}]}, "ground_state": {"method": "r²SCAN+U", "program": "dft", "energy_above_hull_meV_per_atom": 12, "magnetic_order": "antiferromagnetic"}, "notes_on_the_results": {"notes": ["The remaining notes are on the crystal's structure and ground state.", "The crystal's relaxation began in space group C2/m with 8 atoms in the primitive cell, and didn't keep that symmetry.", "The lowest calculated mixture of competing phases rests on the fitted energy of Fe, with which that metal's compounds are usually off by 0.1 eV for each of its atoms, and seldom by over 0.3. Alloys and other metal-rich compounds of Fe are left out in r²SCAN+U, and one of them might lower the mixture."]}, "run_times": {"this_property": ["HSE06 single point (32 atoms, 16 k-points, spin-polarised): 77 min on 16 vCPUs (AMD EPYC).", "HSE06 DFPT permittivity and Born charges with their ground state, with its SCF unconverged (32 atoms, 16 k-points, spin-polarised): 2.4 min on 32 vCPUs (AMD EPYC).", "HSE06 DFPT permittivity and Born charges with their ground state (32 atoms, 16 k-points, spin-polarised): 2.5 h on 32 vCPUs (AMD EPYC).", "Together these used 101 vCPU-hours."]}}